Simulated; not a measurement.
{"property": "adsorption energy", "adsorbate": "AlMe2Cl", "adsorbate_name": "chlorodimethylaluminium", "adsorbate_formula": "C2H6AlCl", "surface": "bare MgO(100)", "series": ["Adsorption of the methylaluminium chlorides on bare MgO(100), changing the number of Cl", "Adsorption of compounds of Al on bare MgO(100), changing the ligands", "Adsorption of AlMe2Cl on bare oxides, changing the oxide"], "definition": "The energy of the slab with one adsorbate, less those of the relaxed clean slab and the free adsorbate, so that a negative one means binding. It has no zero-point, thermal or spin–orbit term.", "method": "Plane-wave PAW DFT, with a dipole correction and Gaussian smearing of 0.01 eV, extrapolated to none. r²SCAN+rVV10 relaxed the slabs at a cutoff of 570 eV with the Γ point. rev-vdW-DF2, RPBE-D3, HSE06-D3 and ωB97M-V are self-consistent single points on those structures, at 510 eV (570 for ωB97M-V). D3 is the dftd3 library's, with zero damping for RPBE and Becke–Johnson damping for HSE06. The free adsorbate is in a box, at Γ, relaxed from a conformer that the learned potential OrbMol chose. The DFT code's cutoffs are the middle of a smooth edge, and its single points have its search for lower electronic states. The slab's runs have no spin, and that with the adsorbate was tested for a magnetic state.", "slab": "The slab was cut from the bulk crystal, with 3 planes, of which the lowest is held. Its back is bare and relaxed. Its cell has 48 Mg and 48 O, and one adsorbate on one side, which is 0.71 per nm².", "search": "The learned potential PET-MAD with D3 and another learned potential proposed poses from 240 starts and 48 further moves. DFT took a few steps in 10 trials, and went on to relax 4. The search was for the whole molecule, and didn't look for its reactions, whose products may lie much lower. Starts were put in contact, so a barrier may lie between the gas and a structure here.", "known_errors": "Against 25 measured energies of small molecules on bare MgO, TiO₂ and ZnO, r²SCAN+rVV10 passed our check. It missed them by 0.12 eV on average (20% of their mean), always binding too strongly, and changes between like cases by 0.08 eV (23%). The other methods' errors in the energies were 9% in rev-vdW-DF2, 17% in RPBE-D3, 24% in HSE06-D3 and 19% in ωB97M-V. None of those adsorbates had Al or Cl, so this case counts as unchecked. In 76 adsorptions of molecules on silicon and, less often, its oxide and nitride, mostly weak ones, the mean differences from our values corrected to CCSD(T) were 8% (0.05 eV) for r²SCAN+rVV10, 10% for rev-vdW-DF2, 12% for ωB97M-V, 15% for RPBE-D3 and 17% for HSE06-D3. In 70 random cases, two searches that were at least as thorough as this one differed by over 0.05 eV in five (by up to 1.2 eV, or about 50%), and in a sixth only one of them found a minimum with the molecule whole. So a lower structure is missed in a few per cent or more. In 25 cases, 1.3 to 2 times the area moved the energy by 0.02 eV on average (1%), and 0.19 at most. In 27 cases on nine crystalline faces, a slab half as thick again moved it by 0.01 eV on average (1%) and 0.08 at most, but on rutile TiO₂(110) the thickness moved it by up to 0.3 eV (12%).", "notes": ["The energies count from a single molecule, but its vapour can be largely dimers or larger clusters, from which it would bind less strongly."], "adsorption_energy_eV": {"r²SCAN+rVV10": -2.3, "rev-vdW-DF2": -1.94, "RPBE-D3": -2.2, "HSE06-D3": -2.61, "ωB97M-V": -2.3}, "agreement": "The 5 functionals agree on the sign. They span 0.67 eV, or 29% of r²SCAN+rVV10's value.", "the_same_from_half_of_[AlMe2Cl]2_eV": {"r²SCAN+rVV10": -1.58, "rev-vdW-DF2": -1.3, "RPBE-D3": -1.62, "HSE06-D3": -1.9, "ωB97M-V": -1.61}, "log10_of_the_desorption_rate_per_s": {"about": "Only an estimate, which takes the binding energy for the barrier. Its prefactor of 1e16 per second is assumed, and could be off by two or three powers of ten. Each 0.1 eV of error in the energy is about another, and r²SCAN+rVV10 mostly binds too strongly, so the true rate is probably higher, and may lie outside the range. A reaction may come first.", "150 °C": {"r²SCAN+rVV10": -11, "range_over_the_functionals": [-15, -7]}, "300 °C": {"r²SCAN+rVV10": -4, "range_over_the_functionals": [-7, -1]}}, "in_r²SCAN+rVV10": {"geometry": {"about": "A bond here is a distance within 0.4 Å of the sum of two covalent radii, or 0.3 Å with H.", "binding": "Its Al is bonded to 1 O of the surface; its Cl is bonded to 1 Mg of the surface.", "bonds_to_the_surface": {"adsorbate Al (which had bonds to 2 C and 1 Cl) to surface O (which had bonds to 5 Mg)": {"ang": [1.83], "bond_index_ICOBI": [0.62]}, "adsorbate Cl (which had bonds to 1 Al) to surface Mg (which had bonds to 5 O)": {"ang": [2.57], "bond_index_ICOBI": [0.1]}}, "height_of_its_lowest_Al_over_the_outermost_Mg_and_O_ang": 2.17, "its_most_changed_bonds_free_and_adsorbed_ang": {"Al–Cl": [[2.112, 2.219]], "Al–C": [[1.937, 1.974], [1.937, 1.974]]}, "angles_free_and_adsorbed_deg": {"at its bonded Al": [[116.4, 116.5, 127.1], [106.6, 106.7, 119.0]]}, "largest_move_in_the_slab_but_for_H_ang": {"O": 0.33}, "shortest_distance_to_its_periodic_images_ang": 7.93}, "parts_of_the_energy_eV": {"straining_the_slab": 0.6, "straining_the_adsorbate": 0.66, "joining_the_two_in_those_shapes": -3.56}, "rVV10's_term_within_the_whole_eV": -0.35, "bader_charges_e": {"net_on_the_adsorbate's_atoms": -0.06, "at_its_closest_bonds_before_and_after": {"adsorbate Al (which had bonds to 2 C and 1 Cl)": [2.36, 2.44], "surface O (which had bonds to 5 Mg)": [-1.74, -1.78], "adsorbate Cl (which had bonds to 1 Al)": [-0.85, -0.88], "surface Mg (which had bonds to 5 O)": [1.74, 1.75]}}, "dipole_of_the_free_adsorbate_debye": 2.09, "shift_of_the_vacuum_level_on_adsorption_eV": 0.7, "structure": {"about": "In Å, from the slab's nearest atom, with z along the outward normal.", "cell_ang": [[11.866, 0.0, 0.0], [0.0, 11.866, 0.0], [0.0, 0.0, 25.0]], "adsorbate": ["Al -0.05 0.06 1.83", "C -0.73 -1.65 2.53", "H -1.68 -2.02 2.11", "H -0.93 -1.50 3.59", "H -0.02 -2.48 2.45", "C 1.66 0.76 2.51", "H 2.49 0.06 2.45", "H 1.50 0.98 3.57", "H 2.02 1.71 2.09", "Cl -1.59 1.59 2.30"], "nearest_atoms_of_the_slab": ["O 0.00 0.00 0.00", "Mg 1.53 1.54 -0.31", "Mg -1.54 -1.53 -0.31", "Mg -1.57 1.57 -0.27", "O 0.01 -2.96 -0.36", "O 2.96 -0.01 -0.36", "O 2.98 2.98 -0.33", "O -2.98 -2.97 -0.33", "Mg 1.53 -1.53 -0.37", "O -3.00 3.00 -0.37", "O -2.98 -0.01 -0.35", "O 0.01 2.98 -0.35", "Mg 4.46 1.49 -0.37", "Mg -1.49 -4.46 -0.37", "Mg 1.47 4.46 -0.37", "Mg 1.48 -4.46 -0.37", "Mg 4.46 -1.48 -0.37", "Mg -4.46 -1.47 -0.37"]}}, "orbital_levels_from_the_vacuum_eV": {"about": "A thin slab's edges differ from a thick crystal's, and may be those of either face. An empty level within 1.2 eV of the vacuum is left out.", "r²SCAN+rVV10": {"clean_slab_over_the_whole_zone": {"highest_filled": -5.45, "lowest_empty": -1.36}, "free_adsorbate": {"highest_filled": -6.88}, "with_the_adsorbate_on_the_mesh": {"highest_filled": -6.13, "lowest_empty": -1.96, "shares_of_those_on_the_adsorbate": [0.01, 0.04]}}, "HSE06": {"clean_slab_over_the_whole_zone": {"highest_filled": -6.1, "lowest_empty": -1.22}, "free_adsorbate": {"highest_filled": -7.51}, "with_the_adsorbate_on_the_mesh": {"highest_filled": -6.83, "lowest_empty": -1.86, "shares_of_those_on_the_adsorbate": [0.02, 0.03]}}}, "runs_below": "They are those on the slab with its adsorbate, and any that ran out of memory. The references' had like inputs, and are left out with their warnings. The first steps were stopped after six on purpose, which the DFT code can call a failure.", "run_times": ["relaxations with a learned potential, and not DFT (106 atoms): 32 s on one shared H100.", "search for poses with the learned potential PET-MAD-S 1.6.0 and D3 (106 atoms): 1,638 s on 16 vCPUs (AMD EPYC).", "r²SCAN+rVV10 first steps from several poses in the DFT code, 3 runs (106 atoms): 223 to 406 s each on 8 vCPUs (AMD EPYC).", "r²SCAN+rVV10 relaxation, 4 runs (106 atoms): 45 to 223 s each on 8 vCPUs (AMD EPYC).", "r²SCAN+rVV10 single point, 2 runs (106 atoms): 105 to 215 s each on 8 vCPUs (AMD EPYC).", "rev-vdW-DF2 and RPBE single points (106 atoms): 49 s on 8 vCPUs (AMD EPYC).", "HSE06 single point (106 atoms): 15 s on one H200.", "ωB97M-V single point (106 atoms): 28 s on one H200.", "run in the DFT code that needed more memory: 62 s on 8 vCPUs (AMD EPYC)."]}